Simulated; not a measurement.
{"property": "formation energy and charge levels of a defect in a 2D semiconductor or insulator", "host": "monolayer MoTe₂ (2H)", "formula": "MoTe2", "defect": "Zr on a site of Mo beside O on a site of Te", "symbol": "Zr_Mo–O_Te", "series": ["Atoms on a site of Mo, beside O on a site of Te, in monolayer MoTe₂, with what is put in changing", "Monolayers with Zr on the site of a cation beside O on the site of an anion, with the host changing"], "method": "Plane-wave PAW DFT in our DFT code, on a free-standing monolayer that repeats only in its plane, with no symmetry and no vibrations. r²SCAN+rVV10 made 59 rough relaxations in a cell of 36 sites at one k-point, from different sites, remade bonds, random moves and net spins, and from the lowest neutral shapes among 120 relaxations in a learned potential. The search had no starts from the learned potential PET-MAD. In 3,051 other cases its starts gave a neutral form over 0.1 eV (4% of a typical gap) below the other first starts' in 1.0%, and such a form of another defect in 2.4%. That test covered only neutral states. r²SCAN+rVV10 relaxed the lowest few at each charge in the main cell of 108 sites at Γ, and HSE06, which has no dispersion here, relaxed the lowest few of those, and each charge's shape at the next. r²SCAN+rVV10 also tried HSE06's lowest. rev-vdW-DF2 relaxed only r²SCAN+rVV10's lowest, or failing that HSE06's. Each of these three functionals has its own lattice, which is held. Forces were brought under 0.025 eV/Å. The charges from −2 to +2 were tried. The screened hybrid is a single point on HSE06's structure. It is r²SCAN with a share of exact exchange that follows the sheet's calculated screening, from 5% at short range to 100% at long range. Spin–orbit coupling is only in the values that name it, which are single points with any moment along the normal. Each listed charge's lowest state in the main cell was tested by our DFT code's search for lower electronic states. A charged cell is corrected to a lone defect by our own form of the dielectric-slab correction (after Komsa and others, Phys. Rev. X 4, 031044), with r²SCAN+rVV10's static polarisabilities and the far atoms' potentials.", "lab_check_and_known_error": "This kind missed its lab check for levels, sites and ionisation energies, and passed it for the type of doping. The levels were measured by tunnelling in Mo and W dichalcogenides on substrates, while these sheets are free, and are themselves uncertain by 0.1 to 0.35 eV. With spin–orbit shifts added, HSE06's one-electron levels missed 21 measured depths by 0.30 eV on average (14% of the gap, against a mark of 10%), mostly by being shallower, and ordered 87% of clearly different pairs rightly. Its charge transition levels missed 12 by 0.29 eV (15%), the screened hybrid's by 0.27 (14%), and both ordered only 55% rightly. HSE06 had the measured type of doping in 24 of 26 cases, and the site, shape or spin in 10 of 14, some of them measured on thicker crystals, and two hosts' ionisation energies missed by 3% on average. Before doubtful measurements were set aside those were 25 of 29, 10 of 15 and, for three hosts, 6%. No formation energy was checked against a measurement. In r²SCAN+rVV10, and mostly in Mo and W dichalcogenides, a cell about twice as large moved formation energies and levels by 0.02 eV on average (under 1% of the mean energy or gap), though a shallow carrier's can move by 0.2. In that functional VASP repeated 49 formation energies to 0.02 eV on average (0.7% of their mean size), and 99 levels to under 0.01 eV (0.3% of the gap). In 59 cases from across this kind, a search with three times the starts found an HSE06 state that was over 0.1 eV lower (4% of a typical gap) at 10 of 195 charges, by up to 0.85 eV, though at none in a Mo or W dichalcogenide.", "definitions": "A defect counts as named while its guests stay near their sites and no other atom leaves its own by most of a bond. Other defects of the same atoms, such as swaps, weren't searched in full. Charge transition levels are thermodynamic, between the lowest shapes and spins found at each charge, and include the weakly screened energy of charging a sheet in vacuum. Of the band gaps, only the screened hybrid's and G₀W₀'s have that energy too, so a level just beyond another method's edge (a negative depth) can be inside a free sheet's gap. The screened hybrid's depths can be a few tenths of an eV too large, as its gap is mostly wider than G₀W₀'s and lacks spin–orbit coupling. A substrate or a dielectric would narrow the gap, and make donors and acceptors shallower. A carrier spreads over the cell if its mean weight on the outer half of the atoms is over 60% of that on all. A charge that is only such a carrier isn't counted, and a method that doesn't hold a charge has no value for its levels. A defect that is positive at mid-gap acts as a donor, and one that is negative as an acceptor, while a neutral one may still be a deep trap. There two charges are given where a level lies within 0.1 eV, and a neutral defect's spread carrier counts as given up. The screening length is 2π times the in-plane polarisability. One-electron levels are Kohn–Sham eigenvalues above that method's valence band, aligned by the far atoms with no charge correction. They're among the ten bands on either side of the last filled one, less those that spread over the cell. Without spin or spin–orbit coupling each holds two electrons. HSE06's solid reservoirs have r²SCAN+rVV10's cells, which are scaled to its own minimum unless they hold layers, chains or molecules. In a limit that is rich in one of the host's elements, the monolayer sets the other's, and no further compound is considered. A method in which the monolayer is unstable against its elements has no such limits. Heights count from the bent sheet, and nearest atoms are in Å from the defect's middle, with z along the normal. Moments are Hirshfeld's. A small v is a vacancy.", "notes": ["Zr_Mo–O_Te(+1) has another spin within 0.05 eV in HSE06, so its spin is undecided.", "Zr_Mo–O_Te(+1) ended with other moments in r²SCAN+rVV10 with spin–orbit coupling than it started with.", "Zr_Mo–O_Te(0) is counted, in r²SCAN+rVV10 and the runs that start from it, with a net spin of 0 μB.", "Zr_Mo–O_Te(0) has another spin within 0.05 eV in HSE06, so its spin is undecided.", "In HSE06 the level to the charge +2 lies well inside the valence band, and isn't listed."], "host_values": {"lattice_constants_Å": {"HSE06": [3.512], "r²SCAN+rVV10": [3.54], "rev-vdW-DF2": [3.538]}, "bonds_in_HSE06_Å": {"Mo–Te": [2.7]}, "band_gap_eV": {"HSE06": 1.57, "screened hybrid": 1.9, "r²SCAN+rVV10": 1.17, "rev-vdW-DF2": 1.11, "r²SCAN+rVV10 with spin–orbit coupling": 1.04, "G₀W₀ from r²SCAN, on HSE06's structure": 1.67}, "valence_band_from_the_vacuum_eV": {"HSE06": -5.22, "screened hybrid": -5.4, "r²SCAN+rVV10": -5.08, "rev-vdW-DF2": -5.08, "r²SCAN+rVV10 with spin–orbit coupling": -4.95}, "static_screening_length_in_r²SCAN+rVV10_Å": 67.6, "carriers_trapped_by_the_perfect_sheet": {"about": "In the same cells and methods, the sheet with no defect was searched for a pair of holes or of electrons that traps itself, from joined atoms and broken bonds, and in HSE06 for a single carrier, from a few distortions. A positive depth means that they are lower trapped than in the band, and a negative one that the state is metastable. No barrier to trapping was calculated, and none of this was checked against a measurement.", "states": [{"carriers": "an electron", "structure_in_HSE06": "No bond is made or broken. The largest moment is 0.78 μB, on Mo.", "transition": "(0/-1)", "below_the_conduction_band_eV": {"HSE06": -0.06, "screened hybrid": 0.02}}, {"carriers": "two electrons", "structure_in_HSE06": "No bond is made or broken. The largest moment is 0.80 μB, on Mo.", "transition": "(0/-2)", "below_the_conduction_band_eV": {"HSE06": -0.33, "screened hybrid": -0.24}}]}, "formation_energy_eV_per_formula_unit": {"HSE06": -1.0, "r²SCAN+rVV10": -0.66, "rev-vdW-DF2": -0.53}}, "formation_energy_when_neutral_eV": {"caution": "Some of these results are doubtful; see the notes after them.", "from hcp Zr, O₂ gas, bcc Mo and solid Te (P3_121)": {"HSE06": -3.14, "r²SCAN+rVV10": -3.6, "rev-vdW-DF2": -3.4}, "on the two limits": "They are lower bounds, since a guest's own compounds with the host's elements may form first, which can raise them by several eV.", "Mo-rich, with Zr from hcp Zr and O from O₂ gas": {"HSE06": -3.64, "r²SCAN+rVV10": -3.93, "rev-vdW-DF2": -3.66}, "Te-rich, with Zr from hcp Zr and O from O₂ gas": {"HSE06": -4.14, "r²SCAN+rVV10": -4.26, "rev-vdW-DF2": -3.93}, "notes_on_the_results": {"caution": ["At the charge 0, r²SCAN+rVV10 has another shape or spin than HSE06, and rev-vdW-DF2 starts from that."]}}, "energy_to_part_it_into_its_two_neutral_defects_eV": {"HSE06": 0.7, "r²SCAN+rVV10": 0.66, "rev-vdW-DF2": 0.61}, "charge_with_the_Fermi_level_at_mid_gap": {"HSE06": "-1", "screened hybrid": "-1", "r²SCAN+rVV10": "-1", "rev-vdW-DF2": "-1"}, "charges_stable_within_the_gap": {"HSE06": [0, -1, -2], "screened hybrid": [1, 0, -1, -2]}, "charge_transition_levels": [{"transition": "(+1/0)", "caution": "Some of these results are doubtful; see the notes after them.", "from_the_vacuum_eV": {"HSE06": -5.25, "screened hybrid": -5.24, "r²SCAN+rVV10": -5.26, "rev-vdW-DF2": -5.3, "r²SCAN+rVV10 with spin–orbit coupling": -5.21}, "above_the_valence_band_eV": {"HSE06": -0.04, "screened hybrid": 0.16, "r²SCAN+rVV10": -0.18, "rev-vdW-DF2": -0.22, "r²SCAN+rVV10 with spin–orbit coupling": -0.26}, "below_the_conduction_band_eV": {"HSE06": 1.6, "screened hybrid": 1.74, "r²SCAN+rVV10": 1.36, "rev-vdW-DF2": 1.33, "r²SCAN+rVV10 with spin–orbit coupling": 1.3}, "notes_on_the_results": {"caution": ["At the charge 0, r²SCAN+rVV10 has another shape or spin than HSE06, and rev-vdW-DF2 starts from that."]}}, {"transition": "(0/-1)", "caution": "Some of these results are doubtful; see the notes after them.", "from_the_vacuum_eV": {"HSE06": -4.62, "screened hybrid": -4.62, "r²SCAN+rVV10": -4.65, "rev-vdW-DF2": -4.69, "r²SCAN+rVV10 with spin–orbit coupling": -4.62}, "above_the_valence_band_eV": {"HSE06": 0.59, "screened hybrid": 0.78, "r²SCAN+rVV10": 0.43, "rev-vdW-DF2": 0.39, "r²SCAN+rVV10 with spin–orbit coupling": 0.33}, "below_the_conduction_band_eV": {"HSE06": 0.98, "screened hybrid": 1.12, "r²SCAN+rVV10": 0.75, "rev-vdW-DF2": 0.72, "r²SCAN+rVV10 with spin–orbit coupling": 0.71}, "notes_on_the_results": {"caution": ["At the charge 0, r²SCAN+rVV10 has another shape or spin than HSE06, and rev-vdW-DF2 starts from that."]}}, {"transition": "(-1/-2)", "from_the_vacuum_eV": {"HSE06": -3.83, "screened hybrid": -3.83, "r²SCAN+rVV10": -3.86, "rev-vdW-DF2": -3.95, "r²SCAN+rVV10 with spin–orbit coupling": -3.84}, "above_the_valence_band_eV": {"HSE06": 1.38, "screened hybrid": 1.57, "r²SCAN+rVV10": 1.21, "rev-vdW-DF2": 1.13, "r²SCAN+rVV10 with spin–orbit coupling": 1.1}, "below_the_conduction_band_eV": {"HSE06": 0.19, "screened hybrid": 0.34, "r²SCAN+rVV10": -0.04, "rev-vdW-DF2": -0.02, "r²SCAN+rVV10 with spin–orbit coupling": -0.07}}], "agreement_of_the_methods": "HSE06, r²SCAN+rVV10 and rev-vdW-DF2 agree on the sign of the formation energy from the elements, and span 0.46 eV, or 13% of the largest. HSE06, screened hybrid, r²SCAN+rVV10 and rev-vdW-DF2 agree on its charge at mid-gap. From the vacuum, the 4 functionals' (+1/0) levels span 0.06 eV, or 4% of HSE06's gap. From the vacuum, the 4 functionals' (0/-1) levels span 0.07 eV, or 4% of HSE06's gap. From the vacuum, the 4 functionals' (-1/-2) levels span 0.12 eV, or 8% of HSE06's gap.", "states": [{"charge": 1, "method": "HSE06", "net_spin_μB": 3, "structure": "One Zr lies 0.08 Å along the normal and 0.30 Å sideways from a site of Mo, with 1 O at 2.04 Å, 5 Te at 2.88 (×2), 2.90 (×2) and 2.92 Å and 6 Mo at 3.27 (×2), 3.62 (×2) and 3.87 (×2) Å. One O lies 0.94 Å inwards and 0.18 Å sideways from a site of Te, with 1 Zr at 2.04 Å and 2 Mo at 2.08 Å. The two sites are 2.70 Å apart. The Zr and the O are 2.04 Å apart.", "largest_moments_μB": ["Mo 0.62", "Mo 0.62", "Mo 0.49", "Mo 0.49", "Mo 0.29", "Mo 0.29", "Zr 0.20"], "Bader_charges_e": ["Zr +1.84", "O -1.21"], "one_electron_levels_in_the_gap_eV": {"HSE06": ["1.04: up, empty, 75% on Mo, 24% on Te", "1.40: up, empty, 59% on Mo, 38% on Te", "0.50: down, empty, 61% on Mo, 28% on Te, 9% on Zr", "0.64: down, empty, 64% on Mo, 25% on Te, 8% on Zr", "0.84: down, empty, 60% on Mo, 30% on Te, 8% on Zr"], "r²SCAN+rVV10 with spin–orbit coupling": ["0.08: empty", "0.11: empty", "0.31: empty", "0.83: empty", "0.92: empty"]}, "charge_correction_eV": 0.62, "nearest_atoms": ["Zr 0.00 -0.95 0.03", "O 0.00 0.95 0.76", "Mo -1.59 1.90 -0.18", "Mo 1.59 1.90 -0.18", "Te 1.81 -2.31 -1.79", "Te -1.81 -2.31 -1.79", "Te 1.83 -2.28 1.81", "Te -1.83 -2.28 1.81", "Te 0.00 0.93 -2.22", "Te 3.36 0.81 1.67", "Te -3.36 0.81 1.67", "Te -1.70 3.79 1.72", "Te 1.70 3.79 1.72", "Mo 3.60 -1.28 -0.02", "Mo -3.60 -1.28 -0.02", "Mo -1.82 -4.36 0.01", "Mo 1.82 -4.36 0.01", "Mo 0.00 4.83 -0.10"], "next_states_found": [{"higher_by_eV": {"HSE06": 0.01}, "net_spin_μB": 1, "structure": "One Zr lies 0.08 Å along the normal and 0.30 Å sideways from a site of Mo, with 1 O at 2.03 Å, 5 Te at 2.88 (×2), 2.90 (×2) and 2.93 Å and 6 Mo at 3.27 (×2), 3.62 (×2) and 3.87 (×2) Å. One O lies 0.95 Å inwards and 0.18 Å sideways from a site of Te, with 1 Zr at 2.03 Å and 2 Mo at 2.08 Å. The two sites are 2.70 Å apart. The Zr and the O are 2.03 Å apart. Its moments are opposed (a broken-symmetry state), so this isn't a true gap between multiplets."}]}, {"charge": 0, "method": "HSE06", "net_spin_μB": 2, "structure": "One Zr lies 0.06 Å along the normal and 0.30 Å sideways from a site of Mo, with 1 O at 2.04 Å, 5 Te at 2.86, 2.88 and 2.90 (×3) Å and 6 Mo at 3.18, 3.26, 3.50, 3.65, 3.83 and 3.89 Å. One O lies 0.93 Å inwards and 0.16 Å sideways from a site of Te, with 1 Zr at 2.04 Å and 2 Mo at 2.05 and 2.08 Å. The two sites are 2.71 Å apart. The Zr and the O are 2.04 Å apart.", "largest_moments_μB": ["Mo 0.65", "Mo 0.57", "Mo 0.45", "Mo 0.31", "Zr 0.13", "Mo -0.10", "Mo -0.09"], "Bader_charges_e": ["Zr +1.81", "O -1.21"], "one_electron_levels_in_the_gap_eV": {"HSE06": ["1.18: up, empty, 73% on Mo, 25% on Te", "0.65: down, empty, 63% on Mo, 27% on Te, 8% on Zr", "0.89: down, empty, 60% on Mo, 30% on Te, 8% on Zr"], "r²SCAN+rVV10 with spin–orbit coupling": ["0.18: empty", "0.33: empty", "0.94 (×2): empty"]}, "nearest_atoms": ["Zr 0.03 -0.94 -0.01", "O -0.03 0.94 0.77", "Mo -1.58 1.89 -0.18", "Mo 1.62 1.80 -0.18", "Te -1.82 -2.26 1.79", "Te 1.80 -2.26 1.80", "Te -1.83 -2.29 -1.80", "Te 1.80 -2.30 -1.84", "Te 0.00 0.92 -2.23", "Te -3.36 0.82 1.66", "Te 3.36 0.83 1.70", "Te 1.70 3.77 1.69", "Te -1.71 3.80 1.72", "Mo 3.52 -1.20 -0.04", "Mo 1.83 -4.33 0.00", "Mo -3.61 -1.27 -0.03", "Mo -1.84 -4.35 0.01", "Mo -0.02 4.85 -0.10"], "next_states_found": [{"higher_by_eV": {"HSE06": 0.0}, "net_spin_μB": 0, "structure": "One Zr lies 0.05 Å along the normal and 0.30 Å sideways from a site of Mo, with 1 O at 2.04 Å, 5 Te at 2.86, 2.88 and 2.90 (×3) Å and 6 Mo at 3.18, 3.26, 3.51, 3.65, 3.83 and 3.88 Å. One O lies 0.93 Å inwards and 0.15 Å sideways from a site of Te, with 1 Zr at 2.04 Å and 2 Mo at 2.05 and 2.08 Å. The two sites are 2.71 Å apart. The Zr and the O are 2.03 Å apart. Its moments are opposed (a broken-symmetry state), so this isn't a true gap between multiplets."}]}, {"charge": -1, "method": "HSE06", "net_spin_μB": 1, "structure": "One Zr lies 0.30 Å sideways from a site of Mo, with 1 O at 2.04 Å, 5 Te at 2.88 (×3) and 2.89 (×2) Å and 6 Mo at 3.18 (×2), 3.55 (×2) and 3.86 (×2) Å. One O lies 0.91 Å inwards and 0.14 Å sideways from a site of Te, with 1 Zr at 2.04 Å and 2 Mo at 2.06 Å. The two sites are 2.71 Å apart. The Zr and the O are 2.03 Å apart.", "largest_moments_μB": ["Mo 0.54", "Mo 0.54", "Mo -0.10", "Mo -0.10", "Mo -0.07", "Mo -0.07", "Mo 0.06"], "Bader_charges_e": ["Zr +1.79", "O -1.21"], "one_electron_levels_in_the_gap_eV": {"HSE06": ["0.07: up, filled, 65% on Mo, 25% on Te, 6% on Zr", "1.36: up, empty, 75% on Mo, 24% on Te", "0.08: down, filled, 65% on Mo, 26% on Te, 6% on Zr", "0.95: down, empty, 61% on Mo, 30% on Te, 7% on Zr"], "r²SCAN+rVV10 with spin–orbit coupling": ["0.07: filled", "0.44: empty", "0.95: empty"]}, "charge_correction_eV": 0.67, "nearest_atoms": ["Zr 0.00 -0.93 -0.04", "O 0.00 0.93 0.78", "Mo -1.60 1.81 -0.18", "Mo 1.60 1.81 -0.18", "Te 1.80 -2.25 1.78", "Te -1.80 -2.25 1.78", "Te 1.81 -2.29 -1.83", "Te -1.81 -2.30 -1.83", "Te 0.00 0.90 -2.25", "Te 3.35 0.84 1.69", "Te -3.36 0.84 1.69", "Te -1.70 3.77 1.69", "Te 1.70 3.77 1.69", "Mo 3.54 -1.21 -0.04", "Mo -3.54 -1.21 -0.04", "Mo 1.85 -4.33 0.00", "Mo -1.85 -4.33 0.00", "Mo 0.00 4.86 -0.10"]}, {"charge": -2, "method": "HSE06", "net_spin_μB": 0, "structure": "One Zr lies 0.26 Å sideways from a site of Mo, with 1 O at 2.08 Å, 5 Te at 2.87 Å and 6 Mo at 3.20 (×2), 3.55 (×2) and 3.79 (×2) Å. One O lies 0.92 Å inwards and 0.13 Å sideways from a site of Te, with 2 Mo at 2.05 Å and 1 Zr at 2.08 Å. The two sites are 2.70 Å apart. The Zr and the O are 2.09 Å apart.", "Bader_charges_e": ["Zr +1.78", "O -1.20"], "one_electron_levels_in_the_gap_eV": {"HSE06": ["0.15 (×2): filled, 66% on Mo, 26% on Te, 6% on Zr", "0.31: filled, 58% on Mo, 32% on Te, 7% on Zr"], "r²SCAN+rVV10 with spin–orbit coupling": ["0.13 (×2): filled", "0.24 (×2): filled"]}, "charge_correction_eV": 2.64, "nearest_atoms": ["Zr 0.00 -0.95 -0.09", "O 0.00 0.95 0.77", "Mo -1.58 1.83 -0.18", "Mo 1.58 1.83 -0.18", "Te 1.78 -2.21 1.78", "Te -1.78 -2.21 1.78", "Te 1.80 -2.28 -1.87", "Te -1.80 -2.28 -1.87", "Te 0.00 0.93 -2.26", "Te 3.35 0.84 1.67", "Te -3.35 0.84 1.67", "Te -1.70 3.79 1.69", "Te 1.70 3.79 1.69", "Mo 3.54 -1.22 -0.06", "Mo -3.54 -1.22 -0.06", "Mo 1.77 -4.30 -0.01", "Mo -1.77 -4.30 -0.01", "Mo 0.00 4.89 -0.09"]}], "lowest_neutral_shapes_of_the_search": [{"method": "r²SCAN+rVV10, roughly, in the small cell", "above_the_lowest_eV": 0.0, "net_spin_μB": 0, "structure": "One Zr lies 0.07 Å along the normal and 0.30 Å sideways from a site of Mo, with 1 O at 2.06 Å, 5 Te at 2.87, 2.90 (×2) and 2.91 (×2) Å and 6 Mo at 3.20, 3.27, 3.56, 3.65 and 3.88 (×2) Å. One O lies 0.91 Å inwards and 0.16 Å sideways from a site of Te, with 2 Mo at 2.05 and 2.08 Å and 1 Zr at 2.06 Å. The two sites are 2.71 Å apart. The Zr and the O are 2.05 Å apart."}, {"method": "r²SCAN+rVV10, roughly, in the small cell", "above_the_lowest_eV": 2.39, "net_spin_μB": 0, "structure": "One Zr lies 0.07 Å sideways from a site of Mo, with 1 O at 2.04 Å, 5 Te at 2.83 (×3), 2.90 and 2.95 Å and 6 Mo at 3.46, 3.51, 3.53, 3.56, 3.71 and 3.76 Å. One O lies 0.21 Å from the sheet's middle plane, bridging two atoms, with 2 Mo at 1.97 and 2.28 Å and 1 Zr at 2.04 Å. A site of Te is empty, and around it Mo–Mo is 3.62 Å, against 3.54 Å in the perfect sheet. The two sites are 2.71 Å apart. The Zr and the O are 2.04 Å apart."}], "run_times": ["r²SCAN+rVV10 single point in our DFT code (36 atoms): 14 s on 4 vCPUs (AMD EPYC).", "r²SCAN+rVV10 rough relaxations of the search, up to eight in turn, in our DFT code, 13 runs (36 atoms): 81 to 1,432 s each on 4 vCPUs (AMD EPYC 9755).", "relaxations with a learned potential, and not DFT (36 atoms): 3 s on one shared H100.", "r²SCAN+rVV10 single point in our DFT code, 6 runs (108 atoms): 46 to 248 s each on 16 vCPUs (AMD EPYC, AMD EPYC 9755, Intel Xeon 6975P-C).", "r²SCAN+rVV10 relaxation in our DFT code, 7 runs (108 atoms): 214 to 544 s each on 16 vCPUs (AMD EPYC 9755).", "HSE06 single point in our DFT code (108 atoms): 408 s on 16 vCPUs (AMD EPYC).", "HSE06 relaxation in our DFT code, 9 runs (108 atoms): 18 to 63 s each on one H100.", "HSE06 search for a lower electronic state in our DFT code, 5 runs (108 atoms): 89 to 240 s each on one H100.", "screened hybrid single point in our DFT code (108 atoms): 43 s on one H200.", "screened hybrid single point with a search for a lower electronic state in our DFT code, 5 runs (108 atoms): 74 to 246 s each on one H100.", "rev-vdW-DF2 single point in our DFT code (108 atoms): 52 s on 16 vCPUs (AMD EPYC).", "rev-vdW-DF2 relaxation with a search for a lower electronic state in our DFT code, 5 runs (108 atoms): 201 to 835 s each on 16 vCPUs (AMD EPYC 9755, Intel Xeon 6975P-C).", "r²SCAN+rVV10 search for a lower electronic state in our DFT code, 4 runs (108 atoms): 974 to 1,255 s each on 16 vCPUs (AMD EPYC 9755, Intel Xeon 6975P-C).", "r²SCAN+rVV10 spin–orbit single point in our DFT code (108 atoms): 17 s on one H100.", "r²SCAN+rVV10 spin–orbit single point with a search for a lower electronic state in our DFT code, 4 runs (108 atoms): 30 to 214 s each on one H100."]}